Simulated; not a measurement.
{"formula": "Ti4WIr", "space_group": "P-3m1", "property": "electric field gradients and quadrupole couplings", "method": {"name": "r²SCAN", "program": "dft", "known_error": "These runs use's own PAW data, which differ from the ground state's."}, "notes": ["The gradients are for atoms at rest. Vzz is the tensor's principal value of largest size. A coupling is the size of eQVzz/h, for the isotope's tabulated quadrupole moment Q (Stone, IAEA, INDC(NDS)-0833, 2021). A site's number counts its element's sites in the structure's order.", "Spin–orbit coupling is left out, which can move the gradients at and beside W and Ir. In our tests it moved some heavy elements' by next to nothing, and Bi's in Bi₂Se₃ by over half.", "We haven't compared a gradient at W with measurement, so the known error doesn't cover it."], "caution": "Some of these results are doubtful; see the notes after them.", "values": {"sites": {"Ti1": {"Vzz_1e21_V_per_m2": -0.49, "asymmetry": 0.0, "isotope": "49Ti", "quadrupole_coupling_size_MHz": 2.92, "highest_NQR_line_MHz": 0.627}, "Ti2": {"Vzz_1e21_V_per_m2": -1.21, "asymmetry": 0.0, "isotope": "49Ti", "quadrupole_coupling_size_MHz": 7.25, "highest_NQR_line_MHz": 1.55}, "W": {"Vzz_1e21_V_per_m2": -5.59, "asymmetry": 0.0}, "Ir": {"Vzz_1e21_V_per_m2": -6.13, "asymmetry": 0.0, "Vzz_axis": "along c (towards a neighbouring W)", "isotope": "191Ir", "quadrupole_coupling_size_MHz": 121, "highest_NQR_line_MHz": 60.5}}}, "structure": {"cell": {"a": 4.349, "c": 5.76}, "sites": [["Ti", "2d", "1/3", "2/3", 0.1509], ["Ti", "2d", "1/3", "2/3", 0.6537], ["W", "1a", 0, 0, 0], ["Ir", "1b", 0, 0, 0.5]], "relaxed_in": "r²SCAN", "starting_structure": "a calculated one from the Alexandria database"}, "ground_state": {"method": "r²SCAN", "program": "dft", "energy_above_hull_meV_per_atom": 56, "magnetic_order": "none"}, "notes_on_the_results": {"notes": ["By Löwdin's projections in the DFT code, Ir's d orbitals hold 7.91 electrons, and dxy + dx²−y² − (dxz + dyz)/2 − dz² is +0.04, with z along the axis of Vzz. These counts move charge from anions to cations, so they compare only between sites with like neighbours, and to about 0.03 electron. A positive imbalance makes Vzz more positive, but uneven p orbitals, which aren't counted, often outweigh it.", "The gradient at Ir is less sure than the known error says.", "At Ti1, Ti2 and W, a coarser mesh of k-points may change the gradient by up to a quarter, or by 0.04 × 10²¹ V/m² where it is small."]}, "run_times": {"this_property": ["r²SCAN single point with electric field gradients (6 atoms, 4,500 k-points): 97 s on 4 vCPUs (Intel Xeon).", "r²SCAN single point with electric field gradients on a coarser k-mesh as a check (6 atoms, 2,304 k-points): 20 s on 4 vCPUs (Intel Xeon).", "r²SCAN single point (6 atoms, 972 k-points): 27 s on 4 vCPUs (Intel Xeon).", "Together these used 9.6 vCPU-minutes."]}}